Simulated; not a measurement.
{"material": "P4mm BaTiO₃(110), distorted by relaxation, on monolayer MoS₂", "what": "A dielectric film's permittivity, and the inverse capacitance of its ideal interface, calculated in r²SCAN+rVV10", "check_against_measurements": "The interface capacitance from this method failed its check against measurements, so it is only an ideal, abrupt interface's and shouldn't be taken for a real device's. On six measured capacitors it did worse than guessing, being about 60 m²/F too low for two of amorphous Al₂O₃, for which sapphire stood in, and from 7 too low to 9 too high for the others. The permittivities were far better than guessing, but also missed the bars that were set beforehand: the static one through a few crystals with soft modes, and the electronic one narrowly.", "cell": {"method": "Both lattices are from r²SCAN+rVV10 in VASP, and the channel is strained to fit the film. This is the pair's smallest fit, whose faces needn't be those that would grow. The learned potential PET-MAD, with D3's dispersion, relaxed 32 placings and chose the endings and how the two lie, on a thicker channel that was then cut to one layer. r²SCAN+rVV10 in our DFT code then relaxed the stack to 0.01 eV/Å, within any symmetry that it nearly had, and with the channel's furthest plane of atoms held where that potential left it. The DFT runs have no spin. It wasn't searched for unstable modes, and nothing tests whether the two would react.", "film": {"bulk_lattice_lengths_A": [3.976, 3.976, 4.038], "atoms": 160, "thickness_between_outer_atoms_A": 22.1, "plane_at_the_interface_before_relaxing": "4 O"}, "channel": {"bulk_lattice_lengths_A": [3.175, 3.175, 12.402], "atoms": 30, "thickness_between_outer_atoms_A": 3.1, "plane_at_the_interface_before_relaxing": "10 S", "strain_in_the_plane": "+2.3% and +1.8%"}, "shortest_distance_across": "2.94 Å, from the channel's S to the film's O"}, "warnings": ["The film meets the channel with a bare cut of its crystal, whose atoms lack neighbours. A real, passivated face may lie further off, and each Å of vacuum adds 11.3 m²/F.", "Some of these results are doubtful; see the notes after them."], "definitions": "The permittivity is along the film's normal. For a film of thickness t, 1/C per area is t/(ε ε₀) plus this one interface's inverse capacitance, and a capacitor's other interface adds its own. t counts from where the film would begin if all its atoms had the density of its middle, and each Å by which that plane is moved into the film adds 11.29/ε m²/F. A negative value only means that the film acts thinner than t. The added oxide thickness is the same quantity in Å of SiO₂. The channel's quantum capacitance is left out, and is a further term in series, which can be far larger. Here t counts from 2.27 Å above the channel's highest atom. Our DFT code's own output counts t from the input's dielectric_boundary, midway between the two sides, so it prints another value.", "with_relaxed_ions": {"method": "r²SCAN+rVV10, on 6×3 k-points with 0.026 eV of Fermi–Dirac smearing. A charged sheet over the film draws in 3×10¹² electrons per cm², and the values come from a straight line through the potential's change in the film. The ions relax in its field, at 0 K, with the film free along its normal and in shear but clamped in its plane. Constant forces cancel those that the first relaxation left.", "program": "Our DFT code (PAW, 500 eV)", "known_error": "The permittivity was a median of 4% from measurements at room temperature, on 39 crystals, but four of the five measured above 30 came out 18 to 110% too high. The inverse capacitance failed its check, and in trials on about 40 stacks a thicker film, a tighter relaxation or an electrode's finer k-mesh moved it by up to 0.8 m²/F, but for one that then fell into another structure.", "warnings": ["Some of these results are doubtful; see the notes after them."], "why_null": "The film is too thin or uneven for one permittivity, which varies by 38% in its middle. The bulk crystal is unstable at 0 K in this functional, so the static permittivity depends on how the film has distorted.", "errors_from_the_lines_bend_and_any_leak_alone": {"permittivity": 90.0, "inverse_capacitance_m2_per_F": 0.2}, "static_permittivity": null, "inverse_interface_capacitance_m2_per_F": 9.1, "added_oxide_thickness_A": 3.1, "notes_on_the_results": {"warnings": ["The gate stack's results may be inaccurate because the permittivity varies by 37.7% near the middle of the film. Use a thicker film of one material.", "So high a permittivity rests on a soft mode, and is very sensitive to the lattice and the temperature."]}}, "with_frozen_ions": {"method": "r²SCAN+rVV10, on 6×3 k-points with 0.026 eV of Fermi–Dirac smearing. A charged sheet over the film draws in 3×10¹² electrons per cm², and the values come from a straight line through the potential's change in the film. The ions are frozen.", "program": "Our DFT code (PAW, 500 eV)", "known_error": "The permittivity was 5% too high on average, against 36 measured crystals. This inverse capacitance wasn't compared with measurements. A k-mesh twice as fine moved it by up to 0.3 m²/F on ten electrodes. VASP repeated it within 0.5 on five of the six stacks that had a value in both codes.", "errors_from_the_lines_bend_and_any_leak_alone": {"permittivity": 0.03, "inverse_capacitance_m2_per_F": 0.1}, "electronic_permittivity": 5.59, "inverse_interface_capacitance_m2_per_F": 11.1, "added_oxide_thickness_A": 3.8}, "bulk_crystal": {"method": "The dielectric response of the film's bulk crystal in r²SCAN+rVV10, along the film's normal, at 0 K and in a fixed cell", "program": "our DFT code", "known_error": "Against measurements, the electronic value was 5% too high on average (41 crystals). The static one was a median of 5% off (43), but up to 60% too high where a mode is soft, and over three times too high in rutile.", "why_null": "The crystal has an unstable mode at 0 K, and so no static permittivity.", "pressure_at_this_lattice_GPa": 0.0, "static_permittivity": null, "electronic_permittivity": 5.81}, "structure": {"about": "As relaxed above. The first 160 atoms are the film's.", "cell_in_the_plane_A": [[0.0, 5.623], [-16.152, 0.0]], "symbols": "O Ba Ti O O O Ba Ti O O O Ba Ti O O O Ba Ti O O O Ba Ti O O O Ba Ti O O O Ba Ti O O O Ba Ti O O O Ba Ti O O O Ba Ti O O O Ba Ti O O O Ba Ti O O O Ba Ti O O O Ba Ti O O O Ba Ti O O O Ba Ti O O O Ba Ti O O O Ba Ti O O O Ba Ti O O O Ba Ti O O O Ba Ti O O O Ba Ti O O O Ba Ti O O O Ba Ti O O O Ba Ti O O O Ba Ti O O O Ba Ti O O O Ba Ti O O O Ba Ti O O O Ba Ti O O O Ba Ti O O O Ba Ti O O S Mo S S Mo S S Mo S S Mo S S Mo S S Mo S S Mo S S Mo S S Mo S S Mo S", "positions_A": "-10.12 4.36 33.69; -12.12 2.99 32.67; -10.08 5.58 32.45; -8.12 0.29 32.51; -10.14 1.73 31.22; -10.13 4.46 31.02; -12.10 5.78 29.69; -10.01 2.87 29.74; -8.15 3.00 29.74; -10.13 4.41 28.26; -10.13 1.59 28.36; -12.09 2.94 26.90; -10.02 0.06 26.88; -8.15 0.18 26.88; -10.13 1.62 25.47; -10.13 4.42 25.49; -12.09 0.13 24.07; -10.01 2.89 24.07; -8.16 2.99 24.07; -10.13 4.42 22.64; -10.13 1.61 22.68; -12.09 2.95 21.25; -10.01 0.07 21.25; -8.16 0.18 21.25; -10.13 1.61 19.83; -10.13 4.43 19.85; -12.09 0.13 18.42; -10.02 2.88 18.43; -8.15 3.00 18.43; -10.13 4.40 16.96; -10.13 1.60 17.06; -12.10 2.97 15.63; -10.01 5.69 15.58; -8.15 0.19 15.57; -10.13 1.66 14.31; -10.14 4.54 14.09; -12.12 5.79 12.63; -10.07 2.78 12.89; -8.14 3.10 12.82; -10.13 1.56 11.64; -6.08 4.36 33.69; -8.08 2.99 32.67; -6.04 5.58 32.44; -4.09 0.29 32.51; -6.10 1.73 31.22; -6.09 4.46 31.02; -8.06 5.78 29.69; -5.98 2.87 29.74; -4.11 3.00 29.74; -6.09 4.41 28.26; -6.09 1.59 28.36; -8.06 2.94 26.90; -5.98 0.06 26.88; -4.12 0.18 26.88; -6.10 1.61 25.47; -6.10 4.42 25.49; -8.06 0.13 24.07; -5.98 2.88 24.07; -4.12 2.99 24.07; -6.10 4.42 22.64; -6.10 1.60 22.68; -8.06 2.94 21.25; -5.98 0.07 21.25; -4.12 0.18 21.25; -6.10 1.61 19.83; -6.10 4.43 19.84; -8.06 0.13 18.42; -5.98 2.87 18.44; -4.12 2.99 18.44; -6.09 4.41 16.95; -6.09 1.60 17.06; -8.07 2.97 15.63; -5.97 5.69 15.58; -4.12 0.19 15.57; -6.08 1.66 14.30; -6.10 4.56 14.08; -8.07 0.19 12.60; -6.02 2.80 12.90; -4.08 3.10 12.83; -6.09 1.62 11.63; -2.05 4.36 33.69; -4.04 2.99 32.67; -2.00 5.58 32.44; -0.05 0.29 32.51; -2.06 1.73 31.22; -2.05 4.46 31.02; -4.03 5.78 29.69; -1.94 2.87 29.74; -0.08 3.00 29.74; -2.06 4.41 28.26; -2.05 1.59 28.36; -4.02 2.94 26.90; -1.94 0.06 26.88; -0.08 0.18 26.88; -2.06 1.62 25.47; -2.06 4.42 25.49; -4.02 0.13 24.07; -1.94 2.89 24.07; -0.08 2.99 24.07; -2.06 4.42 22.64; -2.06 1.60 22.68; -4.02 2.94 21.25; -1.94 0.07 21.25; -0.08 0.18 21.25; -2.06 1.61 19.83; -2.06 4.43 19.85; -4.02 0.13 18.42; -1.94 2.88 18.44; -0.08 2.99 18.44; -2.06 4.40 16.96; -2.06 1.60 17.06; -4.02 2.97 15.64; -1.93 5.69 15.58; -0.08 0.19 15.59; -2.04 1.66 14.31; -2.06 4.55 14.10; -4.04 0.18 12.61; -1.99 2.78 12.89; -0.04 3.09 12.81; -2.05 1.56 11.64; -14.16 4.36 33.69; 0.00 2.99 32.67; -14.12 5.58 32.45; -12.16 0.29 32.51; -14.17 1.73 31.22; -14.16 4.46 31.02; -16.14 5.78 29.69; -14.05 2.87 29.74; -12.19 3.00 29.74; -14.17 4.41 28.26; -14.17 1.59 28.36; -16.13 2.94 26.90; -14.06 0.06 26.88; -12.19 0.18 26.88; -14.17 1.62 25.47; -14.17 4.42 25.49; -16.13 0.13 24.07; -14.05 2.89 24.07; -12.19 2.99 24.07; -14.17 4.42 22.64; -14.17 1.61 22.68; -16.13 2.95 21.25; -14.05 0.08 21.25; -12.19 0.18 21.25; -14.17 1.61 19.84; -14.17 4.43 19.85; -16.13 0.13 18.42; -14.06 2.88 18.44; -12.19 2.99 18.44; -14.17 4.40 16.97; -14.17 1.60 17.07; -16.13 2.97 15.64; -14.05 5.68 15.58; -12.19 0.19 15.58; -14.16 1.66 14.31; -14.18 4.53 14.11; -0.01 5.78 12.64; -14.11 2.75 12.88; -12.18 3.09 12.80; -14.17 1.51 11.65; -2.86 0.20 6.02; -4.49 4.86 7.53; -2.90 0.18 9.09; -6.10 0.19 6.00; -7.71 4.86 7.53; -6.10 0.16 9.07; -4.48 2.99 6.01; -6.10 2.05 7.55; -4.50 3.00 9.09; -9.34 0.20 6.02; -10.94 4.88 7.57; -9.30 0.18 9.09; -7.72 2.98 6.01; -9.33 2.07 7.57; -7.71 3.00 9.09; -12.57 0.21 6.06; -14.18 4.89 7.59; -12.55 0.20 9.12; -10.96 3.01 6.04; -12.56 2.09 7.60; -10.93 3.02 9.12; -15.79 0.21 6.06; -1.26 4.88 7.57; -15.81 0.20 9.12; -14.18 3.02 6.06; -15.79 2.09 7.60; -14.18 3.04 9.13; -1.25 3.01 6.04; -2.87 2.07 7.57; -1.27 3.03 9.11"}, "notes_on_the_results": {"warnings": ["In the film's middle, bonds have changed by 0.06 Å rms and the spacing by +0.4%. So it is no longer quite the named crystal."]}, "run_times": ["structure search with the learned potential PET-MAD and D3 (220 atoms): 430 s on 16 vCPUs (AMD EPYC).", "r²SCAN+rVV10 relaxation of the stack in our DFT code (190 atoms): 1,409 s on 32 vCPUs (AMD EPYC).", "r²SCAN+rVV10 gating of the stack with frozen ions in our DFT code (190 atoms): 1,353 s on 60 vCPUs (Intel Xeon).", "r²SCAN+rVV10 gating of the stack with relaxed ions in our DFT code (190 atoms): 22,096 s on 60 vCPUs (Intel Xeon).", "r²SCAN+rVV10 dielectric response of the bulk crystal in our DFT code (5 atoms): 34 s on 16 vCPUs (AMD EPYC)."]}